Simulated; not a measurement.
{"formula": "Ag3SnSe3", "space_group": "R-3", "property": "relaxed structure and formation energy", "method": {"name": "r²SCAN", "program": "dft", "known_error": "On compounds other than oxides and halides in our tests, it missed measured formation enthalpies by 0.06 eV per atom and volumes by 1.6% on average. Its competing phases and elements may have used any of our builds. Put on one zero, their energies agreed within 0.13 meV per atom in nine of ten, but about one magnetic run in fifty ended in another state."}, "notes": ["The values with spin–orbit coupling rest on a further run, with no atom moved. All the others leave it out.", "The hull is built from a list of measured and predicted phases of these elements, in the same method. Most of those were relaxed by a learned potential and then loosely by DFT, which in a few left the potential's cell as it was.", "In our tests the cohesive energies of 22 transition metals missed by 0.4 eV per atom on average, and a compound carries its elements' errors in proportion.", "The states at the Fermi level are averaged over about 0.1 eV.", "The formation energy is relative to fcc Ag, grey Sn and trigonal Se.", "Our list of phases has no other structure of this formula, so none was compared."], "structure": {"cell": {"a": 7.305, "c": 21.602}, "sites": [["Ag", "18f", 0.0052, 0.3482, 0.3681], ["Sn", "6c", 0, 0, 0.1672], ["Se", "18f", -0.0003, 0.6681, 0.7598]], "relaxed_in": "r²SCAN", "before_relaxation": {"source": "a calculated one from the Alexandria database", "space_group": "R-3", "cell": {"a": 7.416, "c": 21.607}, "sites": [["Ag", "18f", 0.0041, 0.3455, 0.3695], ["Sn", "6c", 0, 0, 0.1676], ["Se", "18f", 0.0011, 0.67, 0.7591]]}}, "values": {"formation_energy_eV_per_atom": -0.183, "energy_above_hull_meV_per_atom": 75, "cohesive_energy_eV_per_atom": 2.96, "band_gap_eV": 0.0, "states_at_fermi_level_per_eV_per_atom": 0.31, "unenhanced_sommerfeld_coefficient_mJ_per_K2_per_mol_of_atoms": 0.74, "density_g_per_cm3": 6.78, "volume_Å3_per_atom": 23.77, "magnetic_order": "none", "formation_energy_with_spin_orbit_eV_per_atom": -0.179, "band_gap_with_spin_orbit_eV": 0.0, "states_at_fermi_level_with_spin_orbit_per_eV_per_atom": 0.31, "dimensions_of_bonding": 3, "is_polar": false, "nearest_neighbours_Å": {"Ag–Se": 2.66, "Sn–Se": 2.89}, "neighbours": {"Ag": "4 Se at 2.66 to 2.82 Å and 3 Ag (2 at 2.85 and 1 at 2.90 Å) [AgSe₄ tetrahedron, angles 99 to 120°]", "Sn": "6 Se (3 at 2.89 and 3 at 2.92 Å) [SnSe₆ octahedron, angles 87 to 93°]", "Se": "4 Ag at 2.66 to 2.82 Å and 2 Sn at 2.89 and 2.92 Å"}, "shortest_distances_of_other_pairs_Å": {"Ag–Sn": 3.69}, "lowest_mixture_of_other_formulas": [{"formula": "Ag8SnSe6", "space_group": "Pmn2_1", "share_of_atoms": 0.714, "formation_energy_eV_per_atom": -0.212, "structure_is_from": "the Materials Project"}, {"formula": "AgSnSe2", "space_group": "R-3m", "share_of_atoms": 0.191, "formation_energy_eV_per_atom": -0.337, "structure_is_from": "the Materials Project"}, {"formula": "SnSe", "space_group": "Pnma", "share_of_atoms": 0.095, "formation_energy_eV_per_atom": -0.455, "structure_is_from": "the Materials Project"}], "energy_above_that_mixture_meV_per_atom": 75}, "notes_on_the_results": {"notes": ["DFT reaches this structure both by itself and after a learned potential has taken the relaxation's first steps. No distortion of lower symmetry was looked for, except any that an order of spins or orbitals brings, so the crystal may be unstable against one.", "Through its 4 Se, Ag shares edges with 3 Ag and 2 Sn, and corners with 6 Ag (Ag–Se–Ag 98 to 103°) and 4 Sn. Through its 6 Se, Sn shares edges with 6 Ag and 3 Sn, and corners with 12 Ag.", "No lower state came from starting with parallel spins."]}, "run_times": {"relaxation_and_ground_state": ["The learned potential PET-MAD, first guess at the structure, which DFT may not use (14 atoms): 15 s on 4 vCPUs (AMD EPYC).", "r²SCAN single point, 3 runs (14 atoms): from 12 s (3×3×3 k-mesh, spin-polarised) to 13 s (100 k-points, light settings) on 4 vCPUs (Intel Xeon), summing to 37 s.", "r²SCAN single point, 3 runs (14 atoms): from 6 s (100 k-points, spin-polarised, light settings) to 12 s (320 k-points) on 16 vCPUs, summing to 30 s.", "r²SCAN relaxation, 2 runs (14 atoms): 13 s (4×4×4 k-mesh, 4 steps) and 25 s (5×5×5 k-mesh, 7 steps) on 16 vCPUs (Intel Xeon).", "r²SCAN single point with band energies (14 atoms, 196 k-points, bands at 138 k-points): 15 s on 16 vCPUs (AMD EPYC).", "r²SCAN single point with density of states (14 atoms, 4×4×4 k-mesh, 8×8×8 k-mesh for the density of states): 16 s on 16 vCPUs (Intel Xeon).", "r²SCAN+SOC single point with density of states (14 atoms, 4×4×4 k-mesh, 8×8×8 k-mesh for the density of states): 46 s on 16 vCPUs (Intel Xeon).", "Together these used 42 vCPU-minutes."]}}